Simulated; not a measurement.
{"series": "Permittivity and gap: perovskite NaTaO₃, as a (111) film under biaxial strain", "what_changes": "the strain", "about": "These values are gathered from the members' own records, and the series may have further members that aren't given here. A pair of members is compared in the methods that have both. The methods disagree on it if two put it in opposite orders, each by more than any stated margin, and it's otherwise too close to tell if one is within that margin. Signs are counted likewise. A percentage is null where the mean size is within the margin. Agreement between methods doesn't show that they're right.", "quantities": [{"quantity": "1000 over the static permittivity normal to the film", "methods_and_checks": ["DFT in VASP at 0 K, in small ordered cells, from structures that the learned potential PET-MAD proposed. Each functional has its own relaxations. A ferroelectric cell's permittivity is that of one frozen domain. So a dopant or strain that makes it more polar can lower it here, and yet raise it at room temperature, by bringing the Curie point nearer. No such permittivity has a check against measurements. Of the checks against measurements that bear on such cells, r²SCAN+rVV10 passed 2 and missed 3, as the members' records say. "]}, {"quantity": "1000 over the mean static permittivity", "methods_and_checks": ["DFT in VASP at 0 K, in small ordered cells, from structures that the learned potential PET-MAD proposed. Each functional has its own relaxations. A ferroelectric cell's permittivity is that of one frozen domain. So a dopant or strain that makes it more polar can lower it here, and yet raise it at room temperature, by bringing the Curie point nearer. No such permittivity has a check against measurements. Of the checks against measurements that bear on such cells, r²SCAN+rVV10 passed 2 and missed 3, as the members' records say. "]}, {"quantity": "the permittivity between fields of ±1 MV/cm normal to the film", "methods_and_checks": ["DFT in VASP at 0 K, in small ordered cells, from structures that the learned potential PET-MAD proposed. Each functional has its own relaxations. Of the checks against measurements that bear on such cells, r²SCAN+rVV10 passed none and missed 1, as the members' records say."]}, {"quantity": "the gap, in eV", "methods_and_checks": ["DFT in VASP at 0 K, in small ordered cells, from structures that the learned potential PET-MAD proposed. Each functional has its own relaxations, but for the hybrids and any G₀W₀, which are on the r²SCAN+rVV10 structures. Of the checks against measurements that bear on such cells, HSE06 passed 1 and missed none, as the members' records say."], "agreement": {"margin": 0.02, "all methods": {"on_each_pair's_order": {"agree": 3, "disagree": 0}}, "PBEsol against r²SCAN+rVV10": {"on_each_pair's_order": {"agree": 3, "disagree": 0}, "mean_difference": -0.61, "mean_absolute_difference_as_percent_of_the_mean_size": 18.7}, "LDA against r²SCAN+rVV10": {"on_each_pair's_order": {"agree": 3, "disagree": 0}, "mean_difference": -0.5, "mean_absolute_difference_as_percent_of_the_mean_size": 15.3}, "HSE06 against r²SCAN+rVV10": {"on_each_pair's_order": {"agree": 3, "disagree": 0}, "mean_difference": 0.993, "mean_absolute_difference_as_percent_of_the_mean_size": 30.4}, "dielectric-dependent hybrid against r²SCAN+rVV10": {"on_each_pair's_order": {"agree": 3, "disagree": 0}, "mean_difference": 1.21, "mean_absolute_difference_as_percent_of_the_mean_size": 37.1}}}]}